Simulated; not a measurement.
{"formula": "BeGeP2", "space_group": "I-42d", "property": "second-order optical susceptibility", "method": {"name": "r²SCAN perturbation theory to third order, for the electrons at low frequency with the ions held", "program": "The DFT code, with our own scripts for the figures over directions", "known_error": "In our tests on CdTe, ZnGeP₂, GaAs and ZnO, whose gaps in r²SCAN are under 1.5 eV, the largest entries were 1.2, 1.2, 1.35 and 3.2 times those measured with infrared light (ZnO's by Zu et al., arXiv:2304.14532), and a smaller entry was far rougher."}, "notes": ["The response has local fields but no excitons, and keeps r²SCAN's own gap, which is about 1.2 eV on its k-mesh, though a mesh can miss the band edges.", "d is half of χ⁽²⁾, in Voigt's notation with x, y and z along a, b and c. Symmetry, and Kleinman's at low frequency, gives the entries that aren't listed, and all change sign in the inverted crystal.", "A powder's d is Kurtz and Perry's root mean square over orientations, which ignores phase matching. The largest d is a size, without its sign.", "A direction in square brackets is a lattice vector's.", "The remaining notes are on the crystal's structure and ground state.", "The gap in r²SCAN is typically 20 to 30% too narrow, by our tests."], "values": {"powder_d_pm_per_V": 25.4, "largest_d_with_pump_and_harmonic_polarised_alike_pm_per_V": 34.8, "light_polarised_for_that_d": "along [221]", "d_pm_per_V": {"d14": 30.1}, "refractive_indices_for_light_polarised": {"across c": 3.096, "along c": 3.088}, "miller_ratio_pm_per_V": 0.04}, "structure": {"cell": {"a": 5.185, "c": 10.398}, "sites": [["Be", "4a", 0, 0, 0], ["Ge", "4b", 0, 0, 0.5], ["P", "8d", 0.2245, 0.25, 0.125]], "relaxed_in": "r²SCAN", "starting_structure": "a calculated one from the Materials Project"}, "ground_state": {"method": "r²SCAN", "program": "dft", "energy_above_hull_meV_per_atom": 0, "magnetic_order": "none"}, "notes_on_the_results": {"notes": ["Miller's ratio is the powder's d over the cube of the mean linear susceptibility. The run bounds its own numerical error at 0.11 pm/V in an entry of d."]}, "run_times": {"this_property": ["r²SCAN DFPT Raman tensors and χ⁽²⁾ with their ground state (8 atoms, 5×5×5 k-mesh, 1,200-point k-mesh for the field's response in a reduced basis): 18 min on 16 vCPUs (AMD EPYC)."]}}